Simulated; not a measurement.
{"material": "AlN/In₀.₁₂₅Al₀.₇₅Ga₀.₁₂₅N on In₀.₀₆₂₅Al₀.₉₃₇₅N(0001)", "family": "junctions of wurtzite nitrides and oxides", "design": {"substrate": "In0.0625Al0.9375N", "face": "0001", "first": "AlN", "second": "In0.125Al0.75Ga0.125N"}, "junction": "AlN/In₀.₁₂₅Al₀.₇₅Ga₀.₁₂₅N on In₀.₀₆₂₅Al₀.₉₃₇₅N(0001)", "substrate": "In0.0625Al0.9375N", "face": "0001", "method": "VASP. Each layer is strained to the substrate's lattice and relaxed in r²SCAN+rVV10. Its band edges are HSE06's, plus the shift that spin–orbit coupling gives the valence edge in r²SCAN. A superlattice of the two, relaxed in r²SCAN, lines them up. An alloy's conduction edge is the centre of its lowest unfolded valley.", "check_against_measurements": {"summary": "Against ten measured wurtzite junctions, all with GaN or ZnO as one side, changes in the barrier for holes were worse than predicting none. That comes from ScAlN on GaN, which missed a second-hand value (Jin et al., 2020, as quoted by Lonergan et al., 2026) by 0.79 eV. Our DFT code gives the same barrier within 0.01, and the cause is unchecked. Scandium was left out of these rules after that was seen. The other nine missed by 0.07 on average, where their measured barriers average only 0.11 and none is over 0.25, so they miss the bar too. Of four barriers for electrons, two came out at about half the measured value, and one at over twice it. Larger barriers are unchecked, and the gaps weren't scored.", "properties": {"barrier for electrons": {"bar": "missed, with only four measured junctions against the six needed, which were 0.18 eV off on barriers that average 0.33", "least_change_taken_as_resolved": "0.35 eV"}, "barrier for holes": {"bar": "missed, with an error in a change of 0.25 eV, or 0.09 without one junction with scandium, where predicting no change has 0.17 and the bar is half of that", "least_change_taken_as_resolved": "0.35 eV"}}, "failed": {"barrier for holes, counting one junction with scandium, which was then left out of the family": "an error in a change of 0.25 eV, against a bar of 0.09 and 0.17 for predicting no change"}}, "limits": "The atoms are at rest and the interfaces abrupt. Each layer is taken as coherent and uniform, whether or not it could be grown so. This method's gaps are mostly too small, by up to about 0.3 eV in cubic III–V compounds, 0.5 in cubic II–VI ones and 0.9 in ZnO, so it can close a narrow gap that is really open. On this polar face the layers' polarisation gives them fields. The barriers are the steps at the interfaces, without those. An alloy's small cell can split its top valence bands without any strain, which lifts its valence edge. The small cell also mixes the valleys, so the conduction edge can lie 0.3 eV above the cell's lowest level, and is then uncertain by about 0.1. The line-up is the mean over two cuts of the alloy's cell, of which the first is shown.", "definition": "A barrier is the step in energy that a carrier meets in passing from the first layer into the second, as the mean of the superlattice's two interfaces. For electrons it is the second layer's conduction edge less the first's, and for holes the first layer's valence edge less the second's.", "barriers_eV": {"HSE06": {"electrons": -0.972, "holes": -0.353}, "HSE06 with spin–orbit coupling": {"electrons": -0.972, "holes": -0.352}}, "alignment_as_calculated": "of type I, with both carriers in the second layer", "fields_along_0001_in_the_superlattices_layers_MV_per_cm": [4.1, -3.3], "first_layer": {"material": "AlN", "cell": "four atoms", "unstrained_a_by_Vegards_law_A": 3.102, "mean_strain_in_plane_percent": 0.87, "strain_along_growth_axis_percent": -0.5, "mean_tensile_stress_in_plane_GPa": 4.2, "mean_bond_lengths_A": {"Al–N": 1.896}, "band_gap_eV": {"HSE06": 5.447, "HSE06 with spin–orbit coupling": 5.447}, "HSE06_valleys_above_conduction_edge_eV": {"Γ": [-0.0], "U": [0.8, 0.8, 0.8], "K": [0.89], "M": [1.56, 1.56, 1.56]}, "r2SCAN_splitting_of_top_two_valence_bands_eV": 0.335, "structure_before_relaxing": {"cell_A": [[3.129, 0.0, 0.0], [-1.564, 2.71, 0.0], [0.0, 0.0, 4.944]], "symbols": ["Al", "N", "Al", "N"], "positions_A": [[-0.0, 1.807, 1.236], [-0.0, 1.807, 3.09], [1.564, 0.903, 3.708], [1.564, 0.903, 0.618]]}, "structure_after_relaxing": {"cell_A": [[3.129, 0.0, 0.0], [-1.564, 2.71, 0.0], [0.0, 0.0, 4.945]], "symbols": ["Al", "N", "Al", "N"], "positions_A": [[0.0, 1.807, 1.214], [-0.0, 1.807, 3.113], [1.564, 0.903, 3.686], [1.564, 0.903, 0.641]]}}, "second_layer": {"material": "In0.125Al0.75Ga0.125N", "cell": "one special quasirandom structure of 32 atoms", "unstrained_a_by_Vegards_law_A": 3.167, "mean_strain_in_plane_percent": -1.2, "strain_along_growth_axis_percent": 0.88, "mean_tensile_stress_in_plane_GPa": -5.3, "mean_bond_lengths_A": {"Al–N": 1.892, "Ga–N": 1.942, "In–N": 2.083}, "band_gap_eV": {"HSE06": 4.121, "HSE06 with spin–orbit coupling": 4.122}, "HSE06_valleys_above_conduction_edge_eV": {"Γ": [0.0], "U": [1.43, 1.47, 1.42], "K": [1.75], "M": [2.29, 2.36, 2.29]}, "r2SCAN_splitting_of_top_two_valence_bands_by_strain_and_the_cells_low_symmetry_eV": 0.121, "structure_before_relaxing": {"cell_A": [[6.258, 0.0, 0.0], [-3.129, 5.42, 0.0], [0.0, 0.0, 10.252]], "symbols": ["In", "N", "Al", "N", "Al", "N", "Ga", "N", "Al", "N", "In", "N", "Al", "N", "Al", "N", "Ga", "N", "Al", "N", "Al", "N", "Al", "N", "Al", "N", "Al", "N", "Al", "N", "Al", "N"], "positions_A": [[-0.0, 1.807, 1.282], [-0.0, 1.807, 3.204], [1.564, 0.903, 3.844], [1.564, 0.903, 0.641], [-0.0, 1.807, 6.407], [-0.0, 1.807, 8.33], [1.564, 0.903, 8.97], [1.564, 0.903, 5.767], [-1.564, 4.516, 1.282], [-1.564, 4.516, 3.204], [-0.0, 3.613, 3.844], [-0.0, 3.613, 0.641], [-1.564, 4.516, 6.407], [-1.564, 4.516, 8.33], [-0.0, 3.613, 8.97], [-0.0, 3.613, 5.767], [3.129, 1.807, 1.282], [3.129, 1.807, 3.204], [4.694, 0.903, 3.844], [4.694, 0.903, 0.641], [3.129, 1.807, 6.407], [3.129, 1.807, 8.33], [4.694, 0.903, 8.97], [4.694, 0.903, 5.767], [1.564, 4.516, 1.282], [1.564, 4.516, 3.204], [3.129, 3.613, 3.844], [3.129, 3.613, 0.641], [1.564, 4.516, 6.407], [1.564, 4.516, 8.33], [3.129, 3.613, 8.97], [3.129, 3.613, 5.767]]}, "structure_after_relaxing": {"cell_A": [[6.258, 0.0, 0.0], [-3.129, 5.42, 0.0], [0.0, 0.0, 10.268]], "symbols": ["In", "N", "Al", "N", "Al", "N", "Ga", "N", "Al", "N", "In", "N", "Al", "N", "Al", "N", "Ga", "N", "Al", "N", "Al", "N", "Al", "N", "Al", "N", "Al", "N", "Al", "N", "Al", "N"], "positions_A": [[-0.012, 1.799, 1.288], [0.0, 1.673, 3.389], [1.571, 0.882, 3.899], [1.664, 0.824, 0.585], [-0.002, 1.776, 6.45], [-0.034, 1.814, 8.353], [1.587, 0.901, 8.934], [1.572, 0.882, 5.817], [-1.571, 4.523, 1.227], [-1.684, 4.595, 3.126], [0.006, 3.665, 3.92], [-0.003, 3.752, 0.567], [-1.587, 4.51, 6.46], [-1.587, 4.474, 8.335], [-0.001, 3.63, 8.928], [0.003, 3.611, 6.027], [3.136, 1.802, 1.286], [3.132, 1.805, 3.288], [4.689, 0.881, 3.901], [4.59, 0.823, 0.522], [3.132, 1.811, 6.391], [3.165, 1.842, 8.285], [4.673, 0.897, 8.926], [4.686, 0.878, 5.812], [1.568, 4.531, 1.212], [1.687, 4.601, 3.114], [3.128, 3.638, 3.825], [3.128, 3.64, 0.608], [1.588, 4.513, 6.469], [1.585, 4.513, 8.352], [3.128, 3.608, 8.969], [3.127, 3.621, 5.756]]}}, "superlattice_before_relaxing": {"cell_A": [[6.258, 0.0, 0.0], [-3.129, 5.42, 0.0], [0.0, 0.0, 30.237]], "symbols": ["Al", "N", "Al", "N", "Al", "N", "Al", "N", "Al", "N", "Al", "N", "Al", "N", "Al", "N", "Al", "N", "Al", "N", "Al", "N", "Al", "N", "Al", "N", "Al", "N", "Al", "N", "Al", "N", "Al", "N", "Al", "N", "Al", "N", "Al", "N", "Al", "N", "Al", "N", "Al", "N", "Al", "N", "In", "N", "Al", "N", "Al", "N", "Ga", "N", "Al", "N", "In", "N", "Al", "N", "Al", "N", "Ga", "N", "Al", "N", "Al", "N", "Al", "N", "Al", "N", "Al", "N", "Al", "N", "Al", "N", "In", "N", "Al", "N", "Al", "N", "In", "N", "Ga", "N", "Al", "N", "Al", "N", "Al", "N"], "positions_A": [[0.0, 1.807, 1.214], [0.0, 1.807, 3.113], [1.564, 0.903, 3.686], [1.564, 0.903, 0.641], [0.0, 1.807, 6.159], [0.0, 1.807, 8.058], [1.564, 0.903, 8.632], [1.564, 0.903, 5.586], [0.0, 1.807, 11.104], [0.0, 1.807, 13.004], [1.564, 0.903, 13.577], [1.564, 0.903, 10.531], [-1.564, 4.516, 1.214], [-1.564, 4.516, 3.113], [0.0, 3.613, 3.686], [0.0, 3.613, 0.641], [-1.564, 4.516, 6.159], [-1.564, 4.516, 8.058], [0.0, 3.613, 8.632], [0.0, 3.613, 5.586], [-1.564, 4.516, 11.104], [-1.564, 4.516, 13.004], [0.0, 3.613, 13.577], [0.0, 3.613, 10.531], [3.129, 1.807, 1.214], [3.129, 1.807, 3.113], [4.694, 0.903, 3.686], [4.694, 0.903, 0.641], [3.129, 1.807, 6.159], [3.129, 1.807, 8.058], [4.694, 0.903, 8.632], [4.694, 0.903, 5.586], [3.129, 1.807, 11.104], [3.129, 1.807, 13.004], [4.694, 0.903, 13.577], [4.694, 0.903, 10.531], [1.564, 4.516, 1.214], [1.564, 4.516, 3.113], [3.129, 3.613, 3.686], [3.129, 3.613, 0.641], [1.564, 4.516, 6.159], [1.564, 4.516, 8.058], [3.129, 3.613, 8.632], [3.129, 3.613, 5.586], [1.564, 4.516, 11.104], [1.564, 4.516, 13.004], [3.129, 3.613, 13.577], [3.129, 3.613, 10.531], [-0.012, 1.799, 16.123], [0.0, 1.673, 18.225], [1.571, 0.882, 18.735], [1.664, 0.824, 15.42], [-0.002, 1.776, 21.285], [-0.034, 1.814, 23.188], [1.587, 0.901, 23.769], [1.572, 0.882, 20.652], [-1.571, 4.523, 16.063], [-1.684, 4.595, 17.961], [0.006, 3.665, 18.755], [-0.003, 3.752, 15.402], [-1.587, 4.51, 21.295], [-1.587, 4.474, 23.17], [-0.001, 3.63, 23.763], [0.003, 3.611, 20.862], [3.136, 1.802, 16.121], [3.132, 1.805, 18.124], [4.689, 0.881, 18.736], [4.59, 0.823, 15.358], [3.132, 1.811, 21.226], [3.165, 1.842, 23.121], [4.673, 0.897, 23.762], [4.686, 0.878, 20.647], [1.568, 4.531, 16.048], [1.687, 4.601, 17.949], [3.128, 3.638, 18.661], [3.128, 3.64, 15.443], [1.588, 4.513, 21.304], [1.585, 4.513, 23.188], [3.128, 3.608, 23.804], [3.127, 3.621, 20.592], [-0.012, 1.799, 26.391], [0.0, 1.673, 28.493], [1.571, 0.882, 29.003], [1.664, 0.824, 25.688], [-1.571, 4.523, 26.33], [-1.684, 4.595, 28.229], [0.006, 3.665, 29.023], [-0.003, 3.752, 25.67], [3.136, 1.802, 26.389], [3.132, 1.805, 28.392], [4.689, 0.881, 29.004], [4.59, 0.823, 25.625], [1.568, 4.531, 26.315], [1.687, 4.601, 28.217], [3.128, 3.638, 28.928], [3.128, 3.64, 25.711]]}, "superlattice_after_relaxing": {"cell_A": [[6.258, 0.0, 0.0], [-3.129, 5.42, 0.0], [0.0, 0.0, 30.237]], "symbols": ["Al", "N", "Al", "N", "Al", "N", "Al", "N", "Al", "N", "Al", "N", "Al", "N", "Al", "N", "Al", "N", "Al", "N", "Al", "N", "Al", "N", "Al", "N", "Al", "N", "Al", "N", "Al", "N", "Al", "N", "Al", "N", "Al", "N", "Al", "N", "Al", "N", "Al", "N", "Al", "N", "Al", "N", "In", "N", "Al", "N", "Al", "N", "Ga", "N", "Al", "N", "In", "N", "Al", "N", "Al", "N", "Ga", "N", "Al", "N", "Al", "N", "Al", "N", "Al", "N", "Al", "N", "Al", "N", "Al", "N", "In", "N", "Al", "N", "Al", "N", "In", "N", "Ga", "N", "Al", "N", "Al", "N", "Al", "N"], "positions_A": [[-0.0, 1.765, 1.236], [-0.001, 1.779, 3.128], [1.565, 0.897, 3.713], [1.574, 0.875, 0.621], [-0.0, 1.804, 6.169], [0.0, 1.806, 8.057], [1.562, 0.902, 8.639], [1.568, 0.901, 5.598], [0.0, 1.814, 11.114], [0.001, 1.82, 13.015], [1.584, 0.903, 13.544], [1.562, 0.907, 10.528], [-1.586, 4.511, 1.266], [-1.582, 4.513, 3.146], [-0.001, 3.6, 3.681], [-0.001, 3.605, 0.843], [-1.56, 4.511, 6.169], [-1.562, 4.516, 8.057], [0.0, 3.611, 8.636], [-0.0, 3.606, 5.58], [-1.566, 4.515, 11.095], [-1.568, 4.516, 12.978], [0.001, 3.642, 13.578], [0.0, 3.614, 10.522], [3.128, 1.799, 1.203], [3.128, 1.802, 3.106], [4.691, 0.897, 3.712], [4.682, 0.874, 0.625], [3.129, 1.8, 6.184], [3.129, 1.804, 8.067], [4.696, 0.902, 8.639], [4.69, 0.901, 5.597], [3.13, 1.816, 11.09], [3.13, 1.825, 12.969], [4.675, 0.903, 13.544], [4.697, 0.907, 10.528], [1.584, 4.51, 1.269], [1.581, 4.512, 3.147], [3.129, 3.601, 3.726], [3.127, 3.613, 0.584], [1.56, 4.511, 6.168], [1.562, 4.516, 8.056], [3.129, 3.615, 8.629], [3.129, 3.603, 5.607], [1.567, 4.515, 11.096], [1.57, 4.516, 12.978], [3.13, 3.619, 13.574], [3.129, 3.618, 10.511], [0.001, 1.795, 16.145], [0.002, 1.679, 18.249], [1.572, 0.891, 18.749], [1.665, 0.826, 15.407], [-0.002, 1.782, 21.277], [-0.035, 1.817, 23.182], [1.587, 0.903, 23.748], [1.573, 0.887, 20.663], [-1.572, 4.539, 16.087], [-1.687, 4.608, 17.984], [0.003, 3.673, 18.755], [0.001, 3.759, 15.471], [-1.586, 4.514, 21.29], [-1.587, 4.477, 23.164], [-0.001, 3.633, 23.741], [0.003, 3.616, 20.866], [3.13, 1.806, 16.131], [3.13, 1.811, 18.142], [4.689, 0.89, 18.745], [4.595, 0.826, 15.406], [3.133, 1.817, 21.222], [3.165, 1.845, 23.114], [4.673, 0.899, 23.739], [4.686, 0.884, 20.656], [1.574, 4.538, 16.085], [1.69, 4.608, 17.981], [3.13, 3.643, 18.67], [3.13, 3.651, 15.483], [1.588, 4.517, 21.296], [1.585, 4.516, 23.179], [3.127, 3.61, 23.782], [3.128, 3.625, 20.6], [-0.013, 1.799, 26.352], [-0.002, 1.67, 28.457], [1.571, 0.88, 28.95], [1.665, 0.824, 25.668], [-1.573, 4.522, 26.295], [-1.688, 4.592, 28.194], [0.002, 3.662, 28.969], [-0.003, 3.754, 25.65], [3.135, 1.804, 26.356], [3.131, 1.804, 28.357], [4.686, 0.88, 28.956], [4.587, 0.822, 25.604], [1.568, 4.531, 26.282], [1.688, 4.598, 28.185], [3.127, 3.634, 28.887], [3.127, 3.641, 25.688]]}, "run_times": ["r²SCAN+rVV10 relaxation of a strained layer in VASP, 2 runs (4 to 32 atoms): 77 to 1,326 s each on 16 vCPUs (AMD EPYC, Intel Xeon).", "r²SCAN and HSE06 levels of a strained layer in VASP, 2 runs (4 to 32 atoms): 75 to 1,141 s each on 16 vCPUs (AMD EPYC, Intel Xeon).", "r²SCAN levels of a strained layer, without and with spin–orbit coupling, in VASP, 2 runs (4 to 32 atoms): 32 to 482 s each on 16 vCPUs (AMD EPYC, Intel Xeon).", "r²SCAN relaxation of the superlattice in VASP, 2 runs (96 atoms): 969 to 1,190 s each on 60 vCPUs (Intel Xeon)."]}